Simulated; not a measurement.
{"formula": "Cr3B7O13I", "space_group": "F-43c", "property": "effective masses", "method": {"name": "r²SCAN+U without spin–orbit coupling or phonons, as the bare bands' conductivity masses, averaged over each edge's carriers at 300 K", "program": "The DFT code and BoltzTraP2 26.3.1"}, "notes": ["The distance to the next band is the least at one k-point, among the states within 0.1 eV of the edge.", "The masses are averaged over magnetic domains.", "Spin–orbit coupling on its heavy atoms can change the masses markedly.", "The moments are held in their order, which a real crystal may have lost at 300 K. Another order, even of nearly the same energy, can halve or double a heavy mass.", "These masses can depend strongly on the U, and with the same U two codes differed by a quarter in one of our tests. Real carriers in such a crystal may hop as small polarons, which are left out.", "The remaining notes are on the crystal's structure and ground state.", "In our tests on oxides, the gap in r²SCAN with a U missed measured ones by 0.5 eV on average, and was about as often too wide as too narrow.", "r²SCAN+U can choose the wrong magnetic order, or give one to a crystal that really has none."], "caution": "Some of these results are doubtful; see the notes after them.", "values": {"electron_mass_mₑ": 29, "electron_density_of_states_mass_mₑ": 21, "effective_density_of_conduction_states_at_300_K_per_cm3": 2.4e+21, "conduction_bottom_at": "X", "distance_to_the_next_conduction_band_of_its_spin_eV": 0.0, "hole_mass_mₑ": 3.9, "hole_density_of_states_mass_mₑ": 3.6, "effective_density_of_valence_states_at_300_K_per_cm3": 1.7e+20, "valence_top_at": "L", "distance_to_the_next_valence_band_of_its_spin_eV": 0.15}, "structure": {"cell": {"a": 12.191}, "sites": [["Cr", "24c", 0, 0.25, 0.25], ["B", "24d", 0.25, 0, 0], ["B", "32e", 0.0798, 0.0798, 0.0798], ["O", "8a", 0, 0, 0], ["O", "96h", 0.0193, 0.0958, 0.6795], ["I", "8b", 0.25, 0.25, 0.25]], "relaxed_in": "r²SCAN+U (U = 1 eV on Cr)", "starting_structure": "a measured one from the Crystallography Open Database"}, "ground_state": {"method": "r²SCAN+U", "program": "dft", "energy_above_hull_meV_per_atom": 0, "magnetic_order": "antiferromagnetic"}, "notes_on_the_results": {"notes": ["The gap of these bands, 2.08 eV, is well under HSE06's, 3.84, but HSE06 can overstate the gaps of such compounds, so either may be the nearer.", "The remaining notes are on the crystal's structure and ground state.", "The lowest calculated mixture of competing phases rests on the fitted energy of Cr, with which that metal's compounds are usually off by 0.1 eV for each of its atoms, and seldom by over 0.3. Alloys and other metal-rich compounds of Cr are left out in r²SCAN+U, and one of them might lower the mixture."], "on_the_method": {"known_error": "We have no test on magnets or on bands as narrow as its electrons' and holes', whose masses depend strongly on the functional and the U, and whose real carriers often hop as small polarons."}}, "run_times": {"this_property": ["r²SCAN+U single point with band energies, 5 runs (48 atoms, 5×5×5 k-mesh, spin-polarised): from 55 s (bands at 23 k-points) to 7.8 min (bands at 320 k-points) on 16 vCPUs (AMD EPYC), summing to 20 min.", "BoltzTraP2, band interpolation and Boltzmann transport (48 atoms, 12 bands, 189 irreducible k-points): 7 s on 4 vCPUs (AMD EPYC).", "Together these used 5.4 vCPU-hours."]}}